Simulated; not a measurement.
{"material": "amorphous SiO₂/largely crystalline HfO₂ with an oxide layer of 75% Yb and 25% Ba", "family": "dipole layers between amorphous silica and largely crystalline hafnia", "design": {"dopant": "Ba", "codopant": "Yb", "share": 75}, "added_cations_1e14_per_cm2": {"Ba": 1.81, "Yb": 5.44}, "method": "Learned potentials made this structure. NEP89 quenched the two films, and PET-MAD relaxed them, and then, with every mass set to 25 u, melted the middle of the stack at 5000 K, held it at 3200 K for 4.5 ps, cooled it to 1400 K in 9 ps and then to 100 K, and relaxed it. r²SCAN in VASP at 420 eV (PAW, Γ point, dipole correction) then relaxed it for up to 12 steps, towards 0.12 eV/Å. Atoms tagged 0 stayed where the potentials put them, and those tagged 2 moved as one body. A threshold shift is the vacuum step of a blank, which is the same stack with a layer of HfO₂, less this stack's. The learned potential is poor for open 4f shells, so it melted Lu in place of Yb, and only the DFT relaxation tells the two apart. There Yb is trivalent, with its 4f electrons held in the core, so their levels are left out of the gap. Our DFT code has no PAW file of Eu, Gd or Yb with 4f in the core, so VASP calculated these cells. The undoped ones are our DFT code's.", "check_against_measurements": "This method missed its check: for six elements, differences between mean shifts were 0.32 V off, where 0.25 was allowed and predicting no change gives 0.44. That supports a large change's direction, and not its size. The other quantities are unchecked. No measured shift was compared for Ba. No measured shift was compared for Yb.", "limits": "There is no silicon channel, gate metal or fixed charge, and the layer was put at the interface by hand. The potentials have no explicit long-range electrostatics. PET-MAD's energies favour large dipoles more than r²SCAN's do, so it probably exaggerates differences between layers. The slab's free faces can set its gap. The melt's height is fixed by an assumed volume for each oxide, which the added thickness mostly repeats.", "note": "This is one small glass. Its step scatters from glass to glass by 0.6 to 1.2 V, depending on the layer, so only the mean of many is a prediction. A state's shares are of its weight inside VASP's PAW spheres, and another division would give other shares.", "zero_of_the_shifts": "The blank only adds HfO₂ to HfO₂, which should shift nothing, yet its vacuum step lies 0.26 ± 0.05 V from that of the stack with no layer, for an unknown cause. So the zero of these shifts is unsure by about that much, and those from the blank were mostly more negative than the measured ones.", "threshold_shift_of_all_cells_V": {"mean": -0.688, "standard_error": 0.084, "cells": 128, "mean_from_the_stack_with_no_layer": -0.423}, "r2SCAN": {"vacuum_step_hafnia_less_silica_eV": -2.24, "slab_gap_eV": 3.024, "highest_filled_state_shares": {"Si": 0.01, "O": 0.98, "Hf": 0.0, "Yb": 0.02, "Ba": 0.0}, "lowest_empty_state_shares": {"Si": 0.0, "O": 0.15, "Hf": 0.85, "Yb": 0.0, "Ba": 0.0}, "threshold_shift_V": 0.099, "largest_force_left_eV_per_angstrom": 0.287, "dopants": {"Ba": {"effective_coordination_number": 5.23, "oxygen_bond_angstrom": 2.627, "share_of_its_oxygens_on_Si": 0.58, "share_of_its_oxygens_on_Hf": 0.42}, "Yb": {"effective_coordination_number": 4.85, "oxygen_bond_angstrom": 2.188, "share_of_its_oxygens_on_Si": 0.4, "share_of_its_oxygens_on_Hf": 0.6}}, "Si_O_Si_bridges": 42, "oxygens_on_one_Si": 12, "O_O_bonds": 0}, "structure_from_the_learned_potentials": {"cell_angstrom": [10.5, 10.5, 29.0], "elements": "Si Si O O O Si O Si Si O O Si O O Si O O O O O O Si O O Si Si Si Si O O O Si O O O O Si O Si O O O O O Si O O O Si O O Si O Si O O Si O O O Si O Si O O O O O Si O Si O Hf O Hf O O O O O O O O O Hf Hf Hf Hf O O O O O O O Hf Hf Hf O O O O O Hf Hf O O O O Hf O Hf O O O Hf O Hf Hf O Hf O O Hf O O O O Hf Hf Hf O Hf O O O O O Hf O Hf O O O O Yb O Yb O O O O Yb O Yb Ba O O Yb Ba Yb O O", "tags": "1101001110111000010010110100001001100010000000110111110001011111001110111111111111212121212221121122212222212222121221221212122121211121211112221111111111111111111", "positions_angstrom": [[7.272, 4.548, 12.773], [5.784, 7.565, 9.385], [6.332, 1.3, 5.044], [3.93, 3.15, 10.89], [5.314, 8.679, 8.251], [4.929, 1.329, 5.897], [8.515, 8.944, 13.826], [8.078, 3.201, 10.268], [2.527, 10.248, 10.603], [9.841, 3.925, 6.771], [5.801, 3.894, 12.516], [1.989, 5.902, 13.576], [1.263, 3.163, 11.298], [1.359, 10.039, 5.29], [8.41, 9.022, 7.238], [3.289, 8.158, 5.47], [5.456, 6.79, 6.267], [8.229, 4.295, 11.447], [3.045, 9.826, 7.483], [9.927, 9.384, 6.809], [4.527, 6.651, 9.867], [8.284, 3.799, 7.232], [6.604, 2.52, 10.417], [0.4, 5.753, 13.464], [10.483, 0.13, 5.935], [1.768, 8.685, 12.24], [7.74, 1.018, 5.818], [6.879, 6.454, 6.961], [4.402, 2.863, 5.977], [0.426, 1.409, 6.805], [1.336, 0.809, 10.252], [3.821, 6.833, 6.25], [3.861, 0.31, 5.207], [0.404, 7.318, 17.659], [7.983, 3.702, 13.963], [8.003, 7.577, 6.633], [0.567, 2.962, 7.197], [3.082, 6.84, 7.728], [0.474, 2.204, 10.219], [7.867, 2.301, 6.804], [8.279, 9.181, 8.83], [9.19, 0.723, 5.064], [6.716, 6.516, 8.581], [3.444, 5.372, 5.623], [4.472, 10.071, 8.256], [1.948, 3.514, 6.622], [0.545, 9.355, 18.993], [3.905, 10.444, 9.767], [2.856, 9.693, 5.853], [2.412, 7.468, 13.109], [9.368, 2.175, 10.497], [3.486, 5.808, 8.935], [6.568, 8.328, 10.558], [0.106, 8.942, 17.431], [8.104, 3.951, 8.824], [0.556, 2.949, 8.815], [3.469, 4.04, 6.573], [1.893, 8.711, 10.59], [7.447, 10.14, 6.6], [9.038, 9.208, 17.222], [9.381, 9.922, 12.828], [2.745, 10.072, 12.298], [2.634, 4.082, 11.173], [2.73, 4.825, 12.6], [3.98, 4.497, 8.078], [5.157, 0.792, 7.431], [2.421, 5.186, 9.989], [8.607, 9.946, 11.375], [5.384, 2.657, 11.527], [7.414, 4.981, 6.536], [8.206, 8.669, 10.42], [9.028, 7.432, 10.983], [5.278, 0.534, 17.093], [7.829, 4.335, 18.712], [7.695, 9.168, 19.012], [6.508, 9.481, 17.456], [1.89, 5.642, 19.973], [9.881, 5.569, 19.532], [8.841, 0.414, 19.316], [1.976, 2.475, 15.662], [2.489, 8.032, 20.364], [6.693, 2.09, 17.824], [2.353, 9.657, 23.948], [5.242, 0.352, 19.34], [2.351, 2.973, 22.422], [3.877, 6.115, 19.868], [5.85, 8.222, 22.428], [0.607, 7.289, 19.77], [4.101, 6.819, 21.942], [9.792, 0.819, 13.382], [9.352, 9.654, 23.953], [7.6, 9.341, 22.135], [2.35, 1.597, 23.895], [9.776, 2.826, 20.096], [6.248, 1.057, 15.357], [4.103, 0.308, 23.52], [7.852, 6.096, 19.919], [2.211, 0.87, 16.723], [2.351, 6.848, 23.898], [0.601, 9.341, 22.132], [0.604, 6.82, 21.941], [2.57, 0.224, 20.076], [0.601, 4.091, 22.13], [5.851, 2.974, 22.422], [7.602, 0.307, 23.521], [2.349, 4.406, 23.949], [7.6, 6.821, 21.942], [3.75, 0.336, 15.494], [4.1, 1.57, 21.938], [7.602, 5.557, 23.521], [0.604, 1.569, 21.937], [9.351, 2.973, 22.422], [5.408, 4.115, 16.494], [5.852, 4.402, 23.951], [5.64, 8.696, 14.816], [4.101, 5.557, 23.523], [7.602, 1.569, 21.938], [8.612, 2.324, 18.447], [0.602, 5.557, 23.52], [9.352, 6.844, 23.895], [0.561, 0.712, 19.917], [4.102, 4.091, 22.134], [8.983, 3.136, 16.677], [9.351, 8.223, 22.426], [4.107, 7.408, 18.467], [4.104, 9.344, 22.131], [9.351, 1.593, 23.891], [8.741, 6.602, 15.525], [2.352, 8.224, 22.425], [3.933, 1.797, 19.824], [0.602, 0.308, 23.518], [6.003, 8.464, 20.236], [4.061, 9.195, 19.51], [0.983, 4.484, 17.492], [5.851, 9.651, 23.956], [1.06, 9.696, 16.381], [9.352, 4.404, 23.95], [2.221, 2.853, 20.33], [5.79, 3.968, 18.493], [5.56, 2.911, 20.239], [0.86, 4.03, 19.38], [5.852, 1.591, 23.89], [7.602, 4.091, 22.132], [5.848, 6.842, 23.897], [5.88, 5.57, 19.87], [7.572, 8.379, 15.654], [3.568, 9.869, 17.7], [3.016, 4.092, 16.535], [0.781, 1.66, 18.239], [0.248, 8.886, 12.729], [5.228, 1.294, 12.308], [7.26, 6.09, 13.093], [7.024, 2.982, 15.632], [2.588, 5.621, 15.06], [9.492, 5.572, 17.119], [0.04, 3.017, 13.923], [7.798, 7.146, 18.299], [9.185, 7.984, 20.313], [9.144, 6.938, 13.072], [3.504, 7.958, 15.927], [5.063, 10.496, 13.891], [3.812, 4.537, 18.609], [3.771, 2.017, 17.752]]}, "structure_after_r2SCAN": {"cell_angstrom": [10.5, 10.5, 29.0], "elements": "Si Si O O O Si O Si Si O O Si O O Si O O O O O O Si O O Si Si Si Si O O O Si O O O O Si O Si O O O O O Si O O O Si O O Si O Si O O Si O O O Si O Si O O O O O Si O Si O Hf O Hf O O O O O O O O O Hf Hf Hf Hf O O O O O O O Hf Hf Hf O O O O O Hf Hf O O O O Hf O Hf O O O Hf O Hf Hf O Hf O O Hf O O O O Hf Hf Hf O Hf O O O O O Hf O Hf O O O O Yb O Yb O O O O Yb O Yb Ba O O Yb Ba Yb O O", "tags": "1101001110111000010010110100001001100010000000110111110001011111001110111111111111212121212221121122212222212222121221221212122121211121211112221111111111111111111", "positions_angstrom": [[7.094, 4.76, 12.68], [5.775, 7.559, 9.386], [6.332, 1.3, 5.044], [3.833, 3.339, 10.801], [5.314, 8.679, 8.251], [4.929, 1.329, 5.897], [8.282, 9.116, 13.773], [8.022, 3.248, 10.274], [2.481, 10.326, 10.567], [9.841, 3.925, 6.771], [5.68, 3.978, 12.475], [1.798, 6.063, 13.474], [1.176, 3.277, 11.297], [1.359, 10.039, 5.29], [8.41, 9.022, 7.238], [3.289, 8.158, 5.47], [5.456, 6.79, 6.267], [8.156, 4.324, 11.479], [3.045, 9.826, 7.483], [9.927, 9.384, 6.809], [4.523, 6.631, 9.867], [8.284, 3.799, 7.232], [6.52, 2.624, 10.382], [0.211, 5.922, 13.356], [10.483, 0.13, 5.935], [1.583, 8.838, 12.206], [7.74, 1.018, 5.818], [6.879, 6.454, 6.961], [4.402, 2.863, 5.977], [0.426, 1.409, 6.805], [1.31, 0.908, 10.281], [3.821, 6.833, 6.25], [3.861, 0.31, 5.207], [-0.142, 7.616, 17.488], [7.756, 4.107, 14.012], [8.003, 7.577, 6.633], [0.567, 2.962, 7.197], [3.082, 6.84, 7.728], [0.423, 2.276, 10.234], [7.867, 2.301, 6.804], [8.279, 9.181, 8.83], [9.19, 0.723, 5.064], [6.716, 6.516, 8.581], [3.444, 5.372, 5.623], [4.472, 10.071, 8.256], [1.948, 3.514, 6.622], [0.028, 9.667, 18.804], [3.872, 10.463, 9.756], [2.856, 9.693, 5.853], [2.229, 7.616, 13.044], [9.32, 2.239, 10.522], [3.471, 5.814, 8.921], [6.537, 8.362, 10.545], [-0.412, 9.239, 17.245], [8.104, 3.951, 8.824], [0.556, 2.949, 8.815], [3.469, 4.04, 6.573], [1.752, 8.834, 10.567], [7.447, 10.14, 6.6], [8.52, 9.532, 17.061], [9.188, 10.09, 12.812], [2.666, 10.164, 12.276], [2.515, 4.223, 11.125], [2.597, 5.004, 12.534], [3.98, 4.497, 8.078], [5.157, 0.792, 7.431], [2.303, 5.288, 9.915], [8.492, 10.081, 11.325], [5.258, 2.79, 11.427], [7.414, 4.981, 6.536], [8.157, 8.752, 10.417], [9.025, 7.572, 11.02], [4.754, 0.847, 16.924], [7.285, 4.67, 18.57], [7.163, 9.499, 18.828], [5.976, 9.8, 17.292], [1.349, 5.997, 19.777], [9.337, 5.91, 19.352], [8.317, 0.725, 19.147], [1.517, 2.732, 15.482], [1.933, 8.384, 20.172], [6.12, 2.419, 17.655], [1.811, 10.035, 23.73], [4.694, 0.682, 19.175], [1.809, 3.351, 22.204], [3.341, 6.43, 19.701], [5.309, 8.6, 22.21], [0.068, 7.623, 19.577], [3.559, 7.196, 21.724], [9.527, 0.998, 13.386], [8.811, 10.031, 23.735], [7.059, 9.718, 21.917], [1.809, 1.975, 23.677], [9.247, 3.163, 19.91], [5.727, 1.36, 15.211], [3.561, 0.685, 23.302], [7.296, 6.451, 19.719], [1.701, 1.121, 16.527], [1.81, 7.225, 23.68], [0.06, 9.718, 21.914], [0.062, 7.197, 21.723], [2.049, 0.56, 19.942], [0.059, 4.468, 21.912], [5.31, 3.352, 22.204], [7.061, 0.684, 23.303], [1.807, 4.783, 23.731], [7.058, 7.198, 21.724], [3.273, 0.561, 15.35], [3.558, 1.947, 21.72], [7.06, 5.935, 23.303], [0.062, 1.946, 21.719], [8.81, 3.35, 22.204], [4.925, 4.43, 16.342], [5.311, 4.779, 23.734], [5.244, 8.931, 14.692], [3.559, 5.935, 23.305], [7.061, 1.946, 21.72], [8.007, 2.63, 18.357], [0.06, 5.934, 23.302], [8.81, 7.222, 23.677], [0.054, 1.012, 19.723], [3.56, 4.469, 21.916], [8.468, 3.389, 16.629], [8.81, 8.6, 22.208], [3.59, 7.734, 18.336], [3.563, 9.721, 21.913], [8.81, 1.97, 23.673], [8.359, 6.871, 15.371], [1.811, 8.601, 22.207], [3.388, 2.123, 19.617], [0.061, 0.685, 23.3], [5.484, 8.809, 20.057], [3.52, 9.53, 19.346], [0.473, 4.775, 17.344], [5.309, 10.029, 23.738], [0.552, 9.959, 16.185], [8.81, 4.781, 23.732], [1.706, 3.225, 20.14], [5.264, 4.31, 18.331], [5.016, 3.246, 20.054], [0.32, 4.378, 19.231], [5.311, 1.969, 23.672], [7.06, 4.469, 21.914], [5.307, 7.22, 23.679], [5.343, 5.912, 19.696], [7.144, 8.623, 15.522], [3.015, 10.191, 17.565], [2.542, 4.315, 16.425], [0.365, 1.901, 18.064], [0.105, 9.124, 12.758], [5.012, 1.416, 12.152], [7.023, 6.323, 12.802], [6.536, 3.26, 15.47], [2.33, 5.844, 14.982], [8.986, 5.789, 16.966], [-0.322, 3.257, 13.728], [7.241, 7.477, 18.095], [8.639, 8.338, 20.107], [8.921, 7.092, 13.095], [3.099, 8.207, 15.82], [4.587, 10.691, 13.733], [3.293, 4.849, 18.459], [3.257, 2.319, 17.555]]}, "run_times": ["melt and quench of 2 cells with the learned potential PET-MAD, 64 runs (163 atoms): 3,443 to 9,035 s each on 4 vCPUs (AMD EPYC, Intel Xeon).", "r²SCAN relaxation in VASP, 128 runs (163 atoms): 1,469 to 5,126 s each on 16 vCPUs (AMD EPYC, Intel Xeon).", "HSE06 single point in VASP, 4 runs (163 atoms): 1,320 to 2,649 s each on 16 vCPUs (AMD EPYC, Intel Xeon)."]}